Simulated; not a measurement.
{"material": "amorphous Ti₈₅Hf₁₅ oxide", "family": "optical oxide films and glasses", "design": {"base": "Ti", "second": "Hf", "second_percent": 15, "third": null, "third_percent": 0, "fourth": null, "fourth_percent": 0}, "nominal_atomic_percent": {"Hf": 5.0, "O": 66.67, "Ti": 28.33}, "method": "One cell of this glass, which learned potentials quenched from the melt and DFT then relaxed. One cell's values scatter about the glass's. Springs kept the hot anions from pairing. So fast a quench leaves more disorder than a real glass has, and the composition may really crystallise or unmix. VASP then calculated the cells in r²SCAN+rVV10 at one k-point, without spin. A cell counts as relaxed if no force is over 0.15 eV/Å. A learned potential proposes how the ions follow a strain or a field, and directions in which it slides are pinned. That can leave one cell's modulus a fifth too high. The moduli are Voigt's averages, an upper bound. Neighbours are counted within 1.32 times the cation's usual distance to its three nearest anions, and their means are over the cations. The mean bond length averages each kind of bond's median. The formation energy is from the elements' crystals and molecules, whose runs had their own cutoff and k-meshes, with no correction. The electrons' responses are plain r²SCAN's. The spectrum is of independent electrons on a finer mesh, with the empty bands raised by HSE06's shift. Tauc's line is fitted where α is 30,000 to 200,000 per cm, and no gap is given where it ends well below the cells' lowest transitions. The index is at 633 nm, from ε∞ in a finite field, with that spectrum's dispersion.", "check_against_measurements": {"summary": "Against measurements on dense films and bulk glasses of oxides and oxynitrides, this method's mean error, and its root-mean-square error in a change, were: density 1% low and 5% (45 cases); Young's modulus 18% low and 21% (29 cases); index 1% high and 3% (34 cases); dielectric constant κ 3% low and 37% (76 cases); Tauc gap 13% low and 23% (31 cases, and 1 with no value). Over amorphous materials of all sorts, they were 1% high and 2% for 50 bond lengths, and 1% high and 13% for 53 coordination numbers. No formation energy or thermal conductivity was compared.", "properties": {"density": {"bar": "met", "least_change_taken_as_resolved": "12%"}, "Young's modulus": {"bar": "missed, with an error in a change of 21% (23% among films), against a bar of 11% and 64% for predicting no change", "least_change_taken_as_resolved": "26%"}, "refractive index": {"bar": "missed, with an error in a change of 4.1% among films, against a bar of 3.5% and 19% for predicting no change", "least_change_taken_as_resolved": "7%"}, "dielectric constant κ": {"bar": "missed, with an error in a change of 37% (45% among films), against a bar of 15% and 90% for predicting no change", "least_change_taken_as_resolved": "57%"}, "Tauc gap": {"bar": "missed, with an error in a change of 23%, against a bar of 9% and 39% for predicting no change", "least_change_taken_as_resolved": "26%"}, "mean bond length": {"bar": "missed, with an error in a change of 2.7% among films, against a bar of 2% and 22% for predicting no change", "least_change_taken_as_resolved": "4%"}, "mean coordination number": {"bar": "missed, with an error in a change of 13% (15% among films), against a bar of 10% and 69% for predicting no change", "least_change_taken_as_resolved": "17%"}}}, "atoms_in_the_cell": {"Hf": 5, "O": 66, "Ti": 28}, "density_g_per_cm3": 4.799, "youngs_modulus_gpa": 121.46, "mean_coordination": 5.788, "mean_bond_length_angstrom": 1.969, "formation_energy_ev_per_atom": -3.353, "static_dielectric_constant": 29.992, "refractive_index": 2.367, "tauc_gap_ev": 4.08, "bulk_modulus_gpa": 103.935, "shear_modulus_gpa": 46.528, "electronic_dielectric_constant": 5.283, "hse06_gap_between_levels_at_gamma_ev": 4.146, "failures": [], "structure_from_the_learned_potential": {"cubic_cell_side_angstrom": 10.429, "positions_angstrom": {"Hf": [[3.307, 0.343, 3.961], [6.593, 5.561, 3.903], [10.14, 9.306, 9.43], [7.727, 0.528, 7.607], [9.487, 4.477, 1.256]], "O": [[6.779, 6.727, 8.062], [9.561, 8.559, 4.847], [7.475, 7.022, 5.542], [7.908, 3.269, 0.443], [0.185, 6.367, 4.376], [0.021, 3.891, 3.179], [10.229, 2.611, 1.099], [9.067, 7.715, 8.774], [3.008, 3.621, 7.598], [5.99, 3.426, 3.971], [7.797, 4.404, 2.536], [3.513, 5.029, 9.976], [0.554, 3.79, 5.85], [8.922, 5.664, 10.057], [3.262, 9.41, 7.139], [3.542, 4.079, 5.205], [3.673, 9.173, 2.844], [6.757, 8.396, 10.34], [1.201, 6.838, 9.085], [1.085, 1.577, 6.892], [2.136, 2.237, 4.157], [10.271, 0.819, 3.057], [4.522, 1.667, 3.046], [0.654, 4.354, 8.294], [0.918, 8.498, 0.507], [8.34, 10.341, 9.439], [9.377, 6.246, 6.785], [2.13, 0.706, 2.078], [7.249, 9.655, 3.739], [3.576, 1.357, 5.96], [5.654, 10.17, 8.357], [4.928, 9.721, 5.159], [7.948, 6.817, 3.023], [7.27, 2.031, 8.951], [7.618, 1.067, 1.469], [6.234, 1.411, 6.308], [4.761, 5.197, 2.804], [2.878, 7.125, 4.542], [10.236, 0.309, 0.435], [6.252, 5.416, 10.381], [5.849, 4.279, 7.914], [8.67, 1.991, 6.408], [8.109, 4.403, 5.187], [4.923, 7.334, 1.266], [5.504, 7.354, 3.961], [7.383, 9.235, 6.532], [0.955, 4.798, 0.299], [9.188, 9.102, 2.039], [9.908, 2.015, 8.893], [8.574, 4.301, 7.856], [0.99, 8.469, 3.049], [2.798, 3.302, 2.007], [10.227, 6.394, 1.784], [1.011, 8.031, 6.692], [9.716, 9.898, 7.282], [7.871, 1.833, 3.785], [3.501, 6.422, 7.312], [5.759, 5.291, 5.776], [3.805, 8.196, 9.413], [2.336, 2.304, 10.146], [4.522, 0.203, 0.53], [5.423, 3.19, 1.189], [4.729, 2.39, 9.491], [2.711, 6.426, 1.759], [1.762, 9.878, 5.055], [1.485, 9.684, 8.633]], "Ti": [[2.608, 7.844, 8.106], [6.47, 8.631, 4.917], [9.006, 8.128, 6.477], [9.512, 7.58, 3.081], [6.206, 3.4, 9.565], [5.172, 9.273, 9.953], [4.647, 0.112, 6.779], [4.636, 5.643, 0.923], [6.943, 2.794, 2.205], [1.069, 2.326, 2.468], [7.336, 5.475, 6.878], [2.178, 3.93, 9.455], [9.985, 4.739, 4.73], [4.281, 4.863, 6.888], [2.284, 2.764, 6.033], [7.387, 6.851, 9.726], [7.21, 2.559, 5.258], [1.314, 6.62, 0.708], [8.812, 1.581, 10.313], [9.898, 3.035, 7.463], [0.723, 9.858, 1.858], [3.916, 1.924, 0.678], [10.011, 5.879, 8.519], [3.976, 3.421, 3.444], [3.894, 7.45, 2.972], [1.198, 10.147, 6.866], [8.488, 0.211, 2.833], [1.356, 7.935, 4.838]]}}, "structure_relaxed_by_dft": {"cubic_cell_side_angstrom": 10.44, "positions_angstrom": {"Hf": [[3.298, 0.334, 3.977], [6.595, 5.568, 3.903], [10.14, 9.335, 9.429], [7.739, 0.541, 7.612], [9.511, 4.477, 1.246]], "O": [[6.802, 6.731, 8.082], [9.577, 8.566, 4.857], [7.468, 7.045, 5.568], [7.94, 3.284, 0.434], [0.176, 6.373, 4.389], [0.032, 3.904, 3.173], [10.268, 2.61, 1.099], [9.083, 7.729, 8.78], [3.006, 3.632, 7.598], [6.011, 3.441, 3.972], [7.812, 4.414, 2.533], [3.53, 5.009, 9.987], [0.563, 3.814, 5.842], [8.934, 5.676, 10.069], [3.269, 9.393, 7.142], [3.569, 4.056, 5.222], [3.69, 9.186, 2.842], [6.745, 8.41, 10.354], [1.223, 6.831, 9.09], [1.046, 1.604, 6.897], [2.142, 2.245, 4.17], [10.275, 0.818, 3.059], [4.54, 1.657, 3.131], [0.643, 4.363, 8.298], [0.867, 8.498, 0.507], [8.339, 10.353, 9.449], [9.383, 6.272, 6.787], [2.115, 0.69, 2.116], [7.246, 9.668, 3.741], [3.535, 1.329, 6.004], [5.668, 10.188, 8.358], [4.926, 9.73, 5.166], [7.952, 6.83, 3.056], [7.285, 2.039, 8.956], [7.637, 1.079, 1.466], [6.23, 1.409, 6.303], [4.749, 5.18, 2.822], [2.872, 7.104, 4.531], [10.248, 0.309, 0.439], [6.257, 5.409, 10.376], [5.881, 4.275, 7.897], [8.661, 2.016, 6.416], [8.103, 4.428, 5.182], [4.985, 7.287, 1.315], [5.511, 7.364, 3.966], [7.39, 9.263, 6.534], [0.956, 4.808, 0.298], [9.201, 9.108, 2.059], [9.902, 2.014, 8.895], [8.597, 4.32, 7.854], [0.994, 8.475, 3.057], [2.817, 3.267, 1.991], [10.226, 6.391, 1.792], [1.008, 8.05, 6.705], [9.724, 9.929, 7.29], [7.878, 1.839, 3.784], [3.517, 6.423, 7.327], [5.759, 5.325, 5.775], [3.813, 8.207, 9.454], [2.34, 2.306, 10.114], [4.536, 0.224, 0.519], [5.437, 3.176, 1.215], [4.751, 2.427, 9.484], [2.728, 6.463, 1.724], [1.757, 9.881, 5.077], [1.493, 9.697, 8.645]], "Ti": [[2.623, 7.844, 8.127], [6.47, 8.634, 4.928], [9.013, 8.154, 6.487], [9.525, 7.579, 3.096], [6.248, 3.42, 9.567], [5.181, 9.304, 9.946], [4.646, 0.103, 6.785], [4.639, 5.614, 0.944], [6.96, 2.801, 2.215], [1.069, 2.314, 2.478], [7.344, 5.487, 6.877], [2.176, 3.949, 9.441], [9.985, 4.74, 4.715], [4.301, 4.865, 6.891], [2.279, 2.774, 6.035], [7.384, 6.856, 9.751], [7.205, 2.559, 5.265], [1.303, 6.633, 0.701], [8.824, 1.58, 10.329], [9.929, 3.035, 7.465], [0.71, 9.858, 1.861], [3.921, 1.946, 0.626], [9.999, 5.892, 8.519], [3.987, 3.403, 3.45], [3.901, 7.465, 2.969], [1.211, 10.171, 6.889], [8.484, 0.207, 2.835], [1.366, 7.94, 4.853]]}}, "run_times": ["melt and quench on the learned potential PET-MAD-S 1.6 (with VASP's single points, to correct its pressure), 6 runs (99 atoms): 7,131 to 10,180 s each on 4 vCPUs (AMD EPYC).", "r²SCAN+rVV10 relaxation in VASP, 6 runs (99 atoms): 408 to 2,643 s each on 16 vCPUs (AMD EPYC, Intel Xeon).", "r²SCAN response to a field in VASP, 4 runs (99 atoms): 1,397 to 2,254 s each on 16 vCPUs (AMD EPYC).", "r²SCAN+rVV10 force constants in VASP, 4 runs (99 atoms): 884 to 1,398 s each on 16 vCPUs (AMD EPYC, Intel Xeon).", "r²SCAN+rVV10 elastic constants in VASP, 6 runs (99 atoms): 974 to 1,946 s each on 16 vCPUs (AMD EPYC, Intel Xeon).", "HSE06 levels in VASP, 4 runs (99 atoms): 181 to 338 s each on 16 vCPUs (AMD EPYC, Intel Xeon).", "r²SCAN optical spectrum in VASP, 4 runs (99 atoms): 601 to 1,185 s each on 16 vCPUs (AMD EPYC)."]}